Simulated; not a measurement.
{"formula": "Rh4Pt3Zn", "space_group": "C2/m", "property": "plasma frequency and Fermi velocity", "method": {"name": "r²SCAN", "program": "The DFT code and BoltzTraP2 26.3.1", "known_error": "In our tests on 28 metals, its plasma frequencies missed the measured ones by 13% in the median and were mostly too high, most of all in the magnets Fe and FeSn, at 1.7 and 2.6 times the measured."}, "notes": ["The sums over the Fermi surface are at 300 K, without spin–orbit coupling. The plasma frequency is Drude's, unscreened. All electrons are taken to have one mean free path λ, which isn't calculated. Correlations that make electrons heavier are left out."], "caution": "Some of these results are doubtful; see the notes after them.", "structure": {"cell": {"a": 8.581, "b": 3.865, "c": 7.711, "beta": 116.85}, "sites": [["Rh", "4i", 0.249, 0, 0.3772], ["Rh", "4i", 0.2484, 0, 0.8709], ["Pt", "2a", 0, 0, 0], ["Pt", "4i", 0.499, 0, 0.2555], ["Zn", "2c", 0, 0, 0.5]], "relaxed_in": "r²SCAN", "starting_structure": "a calculated one from the Alexandria database"}, "values": {"plasma_frequency_eV": 3.74, "rms_fermi_velocity_1e5_m_per_s": 2.42, "resistivity_times_mean_free_path_1e-16_ohm_m2": 9.57, "lowest_plasma_frequency_eV": 3.55, "highest_plasma_frequency_eV": 3.87, "resistivity_times_mean_free_path_along_best_axis_1e-16_ohm_m2": 9.06, "resistivity_times_mean_free_path_along_worst_axis_1e-16_ohm_m2": 10.1}, "ground_state": {"method": "r²SCAN", "program": "dft", "energy_above_hull_meV_per_atom": 59, "magnetic_order": "none"}, "notes_on_the_results": {"notes": ["The plasma frequency is 3.87 eV along [10−1], 3.79 along b and 3.55 at 7° from [101], with a root mean square of 3.74. On their own k-mesh, these sums have 1.31 states per eV and atom at the Fermi level.", "The resistivity times λ is 9.06 × 10⁻¹⁶ Ω m² at 14° from a, 9.61 along b and 10.1 at 14° from the normal to the ab plane, with a harmonic mean of 9.57.", "A check of the slopes at some points suggests that the interpolation makes the plasma frequency about 4% too low."]}, "run_times": {"this_property": ["r²SCAN single point with band energies, 20 runs (8 atoms, 400 k-points): from 9 s (bands at 184 k-points) to 30 s (bands at 1,243 k-points) on 16 vCPUs, summing to 5.1 min.", "BoltzTraP2, band interpolation and Boltzmann transport, 3 runs (8 atoms, 8 bands): from 4 s (184 irreducible k-points) to 9 s (1,412 irreducible k-points) on 4 vCPUs (AMD EPYC), summing to 18 s.", "BoltzTraP2, band interpolation and Boltzmann transport, 2 runs (8 atoms, 8 bands): 33 s (3,727 irreducible k-points) and 8.4 min (10,918 irreducible k-points) on 32 vCPUs.", "Together these used 6.1 vCPU-hours."]}}